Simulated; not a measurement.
{"subject": "A step of wet etching: the Si–Si bond of Si(NH₂)₃–SiH₃, attacked in water by HO₂⁻, as an oxidant, with 3 further water molecules", "context": "The cluster is a free molecule that stands for one site of silicon-rich nitride, with no lattice to hold it. The etchant is met in the SC-1 clean. Clusters and etchants are crossed systematically, so this needn't be a workable etch, and one step's rate isn't a film's etch rate.", "cluster_smiles": "N[Si:1](N)(N)[SiH3:2]", "etchant_smiles": "[O-:3][OH:4]", "numbered_atoms": "1 is the centre, 2 leaves it, and 3 or an atom like it attacks, and parts from 4. Protons on N, O, S and halogens are free to move, so the names are of the starting forms.", "total_charge": -1, "method": {"search": "A learned potential (OrbMol-v2), with a correction for the solvent that we fitted to DFT, searched at random for the complexes, intermediates and saddles, with protons passing directly or by way of the other molecules. It kept only paths on which the named etchant breaks the named bond, though a water may bind the centre too, and which leave the cluster's other bonds whole. So an attack by another of the molecules, on another bond or on a capping group may be faster. Most of that search ran on a quicker network that we taught to copy the potential, which then refined the lowest. All structures are closed shells, so no path by way of radicals, or of the solid's own electrons and holes, was searched.", "structures_and_vibrations": "B3LYP-D4 in PySCF, in a C-PCM continuum of water with SMD's radii (but at least 2 Å for metals), then converged the lowest candidates, followed each saddle downhill to both its ends by relaxations in short steps, and gave the vibrations, by differences of its forces. Its basis is def2-SVP on H to F, and def2-TZVP on heavier atoms without the main groups' f functions, with diffuse functions on N, chalcogens and halogens. Every structure, vibration and energy here is from DFT or beyond. ", "energies": "Final energies are single points by PySCF, in the def2-TZVPD basis with density fitting, in SMD's continuum of water at 25 °C, with SMD18's radii for Br and I and at least 2 Å for each metal. Elements past Kr have def2's scalar-relativistic core potentials, and there is no other relativity, no spin–orbit coupling and no counterpoise correction. The second continuum is C-PCM, with 1.2 times the van der Waals radii (1.32 Å for H, and at least 2.4 Å for metals) and no surface tensions. The values in a vacuum are on the same structures. There most ions with two or more negative charges don't bind their last electrons, which only the basis holds in. CCSD(T) is a composite estimate of its basis limit in a vacuum, with ωB97M-V's solvation energy added: Hartree–Fock in quadruple zeta, MP2's correlation extrapolated from triple and quadruple zeta (both by PySCF), and Psi4's DLPNO-CCSD(T) less its local MP2 in triple zeta, with its normal cut-offs, but for a tight one on pairs and looser ones on triples. The bases are jun-cc-pV(n+d)Z for H, B to F and Al to Cl, cc-pwCVnZ for the d block, and aug-cc-pwCVnZ less its highest diffuse shell for the heavier p block, with core potentials from Cu on. The d block's outer cores and the heavier p block's d shells are correlated, and other cores are frozen. On 14 small reactions of ours, the local approximation was 0.014 eV (0.6% of their mean size) from canonical CCSD(T) on average, and at most 0.04 eV (3%), and bound every complex a little too weakly.", "charges_and_bond_orders": "Charges, Wiberg's bond orders (both in intrinsic atomic orbitals) and frontier levels are ωB97M-V's in SMD. Atoms are numbered by their lines in that point's own structure, and angles are in degrees.", "free_energies": "A free energy adds to each method's energy the zero-point and thermal terms of a rigid rotor and harmonic oscillator, with Grimme's free-rotor entropy for soft modes, at 1 mol/L. Each state is the lowest arrangement that was found for it, with no symmetry number or entropy of conformers, so values are for one bond. Changes of conformer and of hydrogen bonds, the moves of protons away from an intermediate's centre or within the reactants' and products' complexes, and a metal's uptake of water are all taken to be fast.", "barriers_and_rates": "The barrier is the largest rise in free energy along the path, from the separate reactants, their complex, or any intermediate that is reached before that rise's top. B3LYP-D4, with estimated thermal terms, judges which minima off the path are so reached. But where such a minimum seemed deep enough to raise the barrier, and its way in lay within about 30 kJ/mol of that top, ωB97M-V at 25 °C settles it for all methods. Every method's barrier is along the path that is lowest by ωB97M-V, which needn't be its own lowest. Rates are Eyring's, with no tunnelling or recrossing. The continuum is that of pure water at 25 °C at every temperature, which is a rough stand-in for a hot or concentrated bath, and its own entropy is counted in the energy. Bringing molecules together costs a gas's entropy here, so a barrier from the separate reactants probably grows too fast with temperature, by roughly 15 kJ/mol in 100 K, and these rates give no reliable activation energy."}, "known_errors": "These calculations missed their check against measurements, in every method. On 31 measured rates of molecules in water, ωB97M-V's barriers are 13 kJ/mol (17%) off on average, which is over a hundredfold in rate. It orders 49 of 53 clearly different pairs of molecules' rates rightly, but its differences are about as far off as the measured ones are large. Against 19 etch rates of Si, Ge and their compounds, each taken as one site's barrier, it's 27 kJ/mol (30%) off, and orders only 16 of 21 clear pairs rightly, so it doesn't predict selectivities. Its 22 activation energies are 30 kJ/mol (51%) too low on average. No molecule tested an oxidation, fluoride's attack on Si, or any bond of Si or Ge but Si–O, and nothing tested HfO₂, ZrO₂, a low-k film or any III–V compound but AlN. For Si–Si and Si–H bonds, ωB97M-V's barriers are 4 kJ/mol (5%) off on average against five etch rates of silicon, in baths with no oxidant. In our oxidations by peroxides, ωB97M-V is on average 14 kJ/mol (about 12% of the barrier) above CCSD(T) at 100 highest saddles whose O–O is over 1.7 Å, by up to 49, but on average level with it at 292 shorter ones. So a barrier with a long O–O is probably too high, and its choice between two mechanisms with unlike O–O lengths is unreliable. The products' complex is the lowest oxidised form that was found, which may lie further steps beyond the last saddle. In our own tests, three new searches in place of the one, with an earlier and less thorough way of following them up, moved 102 barriers by 4 kJ/mol (6%) on average, 13 of them by over 10, and by at most 26. Converging and vibrating the structures again in a triple-zeta basis on every atom moved 21 smaller cases' barriers by 1.2 kJ/mol (1.4%) on average, and by at most 4. The forces leave out the grid's response. Adding it, on a finer grid, moved 34 structures' free energies by 0.3 kJ/mol on average (0.4% of a typical barrier), and by at most 3.", "separate_reactants": {"about": "The zero of every level is the cluster alone at 1 mol/L, and the etchant together with its waters at 1 mol/L, each in the continuum. The etchant's waters are arranged as in a further search, for forms with fewer hydrogen bonds, whose softer vibrations lower the free energy. ", "cluster": {"centre": "Si2", "centre's_charge": 1.4, "centre's_neighbours": [{"atoms": "Si2–Si5", "group": "SiH₃, which leaves", "length_ang": 2.356, "bond_order": 0.89, "charge": 0.28}, {"atoms": "Si2–N1", "group": "NH₂", "length_ang": 1.723, "bond_order": 0.83, "charge": -1.05, "hydrogen_bonds_accepted": 0, "angle_from_the_leaving_atom": 105}, {"atoms": "Si2–N3", "group": "NH₂", "length_ang": 1.723, "bond_order": 0.83, "charge": -1.05, "hydrogen_bonds_accepted": 0, "angle_from_the_leaving_atom": 107}, {"atoms": "Si2–N4", "group": "NH₂", "length_ang": 1.727, "bond_order": 0.79, "charge": -1.05, "hydrogen_bonds_accepted": 0, "angle_from_the_leaving_atom": 116}], "highest_filled_eV": -9.046, "lowest_empty_eV": 1.002, "imaginary_modes_counted_as_real_per_cm": ["25i"]}, "etchant_with_its_waters": {"molecules": "HO₂⁻ + 3 H₂O", "highest_filled_eV": -8.871, "imaginary_modes_counted_as_real_per_cm": ["54i"]}}, "mechanism": "oxidation in several steps", "lowest_path_found": [{"point": "the reactants' complex", "molecules": "Si₂H₉N₃ + HO₂⁻ + 3 H₂O", "free_energy_at_25_C_kJ_per_mol": {"ωB97M-V": 33.3, "PBE0-D3(BJ)": 25.2, "r²SCAN-D4": 22.7, "LC-ωPBE-D3(BJ)": 35.3, "CCSD(T)": 34.9, "ωB97M-V in C-PCM": 41.0}, "energy_without_thermal_terms_by_ωB97M-V_kJ_per_mol": -45.9, "centre": "Si2", "centre's_charge": 1.39, "centre's_neighbours": [{"atoms": "Si2–Si5", "group": "SiH₃, which leaves", "length_ang": 2.353, "bond_order": 0.9, "charge": 0.3}, {"atoms": "Si2–N1", "group": "NH₂", "length_ang": 1.742, "bond_order": 0.77, "charge": -1.02, "hydrogen_bonds_accepted": 1, "angle_from_the_leaving_atom": 113}, {"atoms": "Si2–N3", "group": "NH₂", "length_ang": 1.739, "bond_order": 0.79, "charge": -1.0, "hydrogen_bonds_accepted": 1, "angle_from_the_leaving_atom": 114}, {"atoms": "Si2–N4", "group": "NH₂", "length_ang": 1.721, "bond_order": 0.83, "charge": -1.01, "hydrogen_bonds_accepted": 1, "angle_from_the_leaving_atom": 107}]}, {"point": "saddle 1", "what": "Between the two ends of its descents, Si2–O6 forms.", "unstable_mode_per_cm": "89i", "that_mode_mostly_changes": ["Si2–O6"], "free_energy_at_25_C_kJ_per_mol": {"ωB97M-V": 50.7, "PBE0-D3(BJ)": 54.1, "r²SCAN-D4": 47.7, "LC-ωPBE-D3(BJ)": 57.3, "CCSD(T)": 54.5, "ωB97M-V in C-PCM": 51.0}, "energy_without_thermal_terms_by_ωB97M-V_kJ_per_mol": -31.9, "centre": "Si2", "centre's_charge": 1.37, "centre's_neighbours": [{"atoms": "Si2–Si5", "group": "SiH₃, which leaves", "length_ang": 2.351, "bond_order": 0.89, "charge": 0.29}, {"atoms": "Si2–N1", "group": "NH₂", "length_ang": 1.754, "bond_order": 0.74, "charge": -1.01, "hydrogen_bonds_accepted": 1, "angle_from_the_leaving_atom": 117}, {"atoms": "Si2–N3", "group": "NH₂", "length_ang": 1.749, "bond_order": 0.77, "charge": -1.01, "hydrogen_bonds_accepted": 1, "angle_from_the_leaving_atom": 117}, {"atoms": "Si2–N4", "group": "NH₂", "length_ang": 1.763, "bond_order": 0.76, "charge": -1.05, "hydrogen_bonds_accepted": 0, "angle_from_the_leaving_atom": 98}, {"atoms": "Si2–O6", "group": "O(O)", "length_ang": 2.369, "bond_order": 0.18, "charge": -0.54, "hydrogen_bonds_accepted": 2, "angle_from_the_leaving_atom": 81}]}, {"point": "intermediate 1", "what": "an adduct", "molecules": "Si₂H₁₀N₃O₂⁻ + 3 H₂O", "free_energy_at_25_C_kJ_per_mol": {"ωB97M-V": 34.4, "PBE0-D3(BJ)": 36.6, "r²SCAN-D4": 25.9, "LC-ωPBE-D3(BJ)": 44.3, "CCSD(T)": 34.6, "ωB97M-V in C-PCM": 34.4}, "energy_without_thermal_terms_by_ωB97M-V_kJ_per_mol": -56.1, "centre": "Si2", "centre's_charge": 1.4, "centre's_neighbours": [{"atoms": "Si2–Si5", "group": "SiH₃, which leaves", "length_ang": 2.397, "bond_order": 0.81, "charge": 0.22}, {"atoms": "Si2–N1", "group": "NH₂", "length_ang": 1.779, "bond_order": 0.7, "charge": -0.98, "hydrogen_bonds_accepted": 1, "angle_from_the_leaving_atom": 121}, {"atoms": "Si2–N3", "group": "NH₂", "length_ang": 1.843, "bond_order": 0.62, "charge": -1.0, "hydrogen_bonds_accepted": 1, "angle_from_the_leaving_atom": 90}, {"atoms": "Si2–N4", "group": "NH₂", "length_ang": 1.743, "bond_order": 0.78, "charge": -1.04, "hydrogen_bonds_accepted": 0, "angle_from_the_leaving_atom": 118}, {"atoms": "Si2–O6", "group": "O(O)", "length_ang": 1.888, "bond_order": 0.44, "charge": -0.55, "hydrogen_bonds_accepted": 1, "angle_from_the_leaving_atom": 81}]}, {"point": "saddle 2", "what": "Between the two ends of its descents, Si5–O6 forms, Si2–Si5 breaks and O6–O7 breaks.", "unstable_mode_per_cm": "336i", "that_mode_mostly_changes": ["O6–O7", "Si5–O6"], "free_energy_at_25_C_kJ_per_mol": {"ωB97M-V": 44.6, "PBE0-D3(BJ)": 34.8, "r²SCAN-D4": 10.5, "LC-ωPBE-D3(BJ)": 65.6, "CCSD(T)": 35.5, "ωB97M-V in C-PCM": 40.6}, "energy_without_thermal_terms_by_ωB97M-V_kJ_per_mol": -40.2, "centre": "Si2", "centre's_charge": 1.49, "centre's_neighbours": [{"atoms": "Si2–Si5", "group": "SiH₃, which leaves", "length_ang": 2.535, "bond_order": 0.6, "charge": 0.17}, {"atoms": "Si2–N1", "group": "NH₂", "length_ang": 1.762, "bond_order": 0.74, "charge": -1.01, "hydrogen_bonds_accepted": 1, "angle_from_the_leaving_atom": 93}, {"atoms": "Si2–N3", "group": "NH₂", "length_ang": 1.817, "bond_order": 0.62, "charge": -1.0, "hydrogen_bonds_accepted": 1, "angle_from_the_leaving_atom": 164}, {"atoms": "Si2–N4", "group": "NH₂", "length_ang": 1.768, "bond_order": 0.73, "charge": -0.99, "hydrogen_bonds_accepted": 1, "angle_from_the_leaving_atom": 91}, {"atoms": "Si2–O6", "group": "O(O)", "length_ang": 1.733, "bond_order": 0.62, "charge": -0.59, "hydrogen_bonds_accepted": 0, "angle_from_the_leaving_atom": 70}], "other_changing_bonds": [{"atoms": "Si5–O6", "length_ang": 2.536, "bond_order": 0.15}, {"atoms": "O6–O7", "length_ang": 1.594, "bond_order": 0.84}]}, {"point": "the products' complex", "molecules": "SiH₇N₃O + SiH₃O⁻ + 3 H₂O", "free_energy_at_25_C_kJ_per_mol": {"ωB97M-V": -531.6, "PBE0-D3(BJ)": -510.9, "r²SCAN-D4": -528.6, "LC-ωPBE-D3(BJ)": -517.4, "CCSD(T)": -537.6, "ωB97M-V in C-PCM": -535.7}, "energy_without_thermal_terms_by_ωB97M-V_kJ_per_mol": -614.0, "centre": "Si2", "centre's_charge": 1.78, "centre's_neighbours": [{"atoms": "Si2–Si5", "group": "SiH₃(O), which leaves", "length_ang": 4.672, "bond_order": 0, "charge": 1.01}, {"atoms": "Si2–N1", "group": "NH₂", "length_ang": 1.716, "bond_order": 0.81, "charge": -1.06, "hydrogen_bonds_accepted": 0}, {"atoms": "Si2–N3", "group": "NH₂", "length_ang": 1.74, "bond_order": 0.74, "charge": -1.03, "hydrogen_bonds_accepted": 1}, {"atoms": "Si2–N4", "group": "NH₂", "length_ang": 1.709, "bond_order": 0.83, "charge": -1.05, "hydrogen_bonds_accepted": 0}, {"atoms": "Si2–O9", "group": "OH", "length_ang": 1.649, "bond_order": 0.74, "charge": -0.93, "hydrogen_bonds_accepted": 1}]}], "barrier": {"at_25_C_kJ_per_mol": {"ωB97M-V": 50.7, "PBE0-D3(BJ)": 54.1, "r²SCAN-D4": 47.7, "LC-ωPBE-D3(BJ)": 65.6, "CCSD(T)": 54.5, "ωB97M-V in C-PCM": 51.0}, "range_over_the_methods_kJ_per_mol": 17.9, "that_range_as_percent_of_ωB97M-V's_barrier": 35, "by_ωB97M-V_it_runs": "from the separate reactants to saddle 1", "its_parts_by_ωB97M-V_kJ_per_mol": {"energy_in_a_vacuum": -88.8, "the_continuum": 57.0, "zero_point_energy": 18.4, "thermal_enthalpy": -7.6, "minus_T_times_entropy": 71.8}, "the_same_rise_by_the_structures'_B3LYP-D4_kJ_per_mol": 61.1}, "rates": [{"celsius": 25, "barrier_by_ωB97M-V_kJ_per_mol": 50.7, "log10_of_the_rate_per_second_with_1_mol_per_L_of_etchant": {"ωB97M-V": 3.9, "PBE0-D3(BJ)": 3.3, "r²SCAN-D4": 4.4, "LC-ωPBE-D3(BJ)": 1.3, "CCSD(T)": 3.2, "ωB97M-V in C-PCM": 3.9}, "log10_of_the_dilute_rate_constant_from_the_separate_reactants_by_ωB97M-V_L_per_mol_s": 3.9}, {"celsius": 80, "barrier_by_ωB97M-V_kJ_per_mol": 63.3, "log10_of_the_rate_per_second_with_1_mol_per_L_of_etchant": {"ωB97M-V": 3.5, "PBE0-D3(BJ)": 3.0, "r²SCAN-D4": 3.9, "LC-ωPBE-D3(BJ)": 1.2, "CCSD(T)": 2.9, "ωB97M-V in C-PCM": 3.5}}], "other_minima": [{"point": "intermediate 2", "what": "an adduct", "molecules": "Si₂H₁₀N₃O₂⁻ + 3 H₂O", "free_energy_at_25_C_kJ_per_mol": {"ωB97M-V": 22.8, "PBE0-D3(BJ)": 18.8, "r²SCAN-D4": 7.8, "LC-ωPBE-D3(BJ)": 29.5, "CCSD(T)": 23.6, "ωB97M-V in C-PCM": 28.3}, "energy_without_thermal_terms_by_ωB97M-V_kJ_per_mol": -71.1, "centre": "Si2", "centre's_charge": 1.42, "centre's_neighbours": [{"atoms": "Si2–Si5", "group": "SiH₃, which leaves", "length_ang": 2.433, "bond_order": 0.77, "charge": 0.2}, {"atoms": "Si2–N1", "group": "NH₂", "length_ang": 1.762, "bond_order": 0.75, "charge": -1.0, "hydrogen_bonds_accepted": 1, "angle_from_the_leaving_atom": 95}, {"atoms": "Si2–N3", "group": "NH₃", "length_ang": 2.002, "bond_order": 0.41, "charge": -0.78, "hydrogen_bonds_accepted": 0, "angle_from_the_leaving_atom": 170}, {"atoms": "Si2–N4", "group": "NH₂", "length_ang": 1.76, "bond_order": 0.76, "charge": -1.01, "hydrogen_bonds_accepted": 1, "angle_from_the_leaving_atom": 97}, {"atoms": "Si2–O6", "group": "O(O)", "length_ang": 1.72, "bond_order": 0.67, "charge": -0.61, "hydrogen_bonds_accepted": 0, "angle_from_the_leaving_atom": 82}]}], "ways_into_side_wells": [{"from": "the reactants' complex", "to": "an adduct", "point": "saddle 3", "what": "Between the two ends of its descents, Si2–O8 forms and H20 moves from O8 to O7.", "unstable_mode_per_cm": "533i", "that_mode_mostly_changes": ["O7–H20", "O8–H20"], "free_energy_at_25_C_kJ_per_mol": {"ωB97M-V": 59.4, "PBE0-D3(BJ)": 56.3, "r²SCAN-D4": 48.8, "LC-ωPBE-D3(BJ)": 59.8, "CCSD(T)": 64.7, "ωB97M-V in C-PCM": 64.6}, "energy_without_thermal_terms_by_ωB97M-V_kJ_per_mol": -11.3, "centre": "Si2", "centre's_charge": 1.38, "centre's_neighbours": [{"atoms": "Si2–Si5", "group": "SiH₃, which leaves", "length_ang": 2.365, "bond_order": 0.87, "charge": 0.25}, {"atoms": "Si2–N1", "group": "NH₂", "length_ang": 1.731, "bond_order": 0.81, "charge": -1.03, "hydrogen_bonds_accepted": 0, "angle_from_the_leaving_atom": 121}, {"atoms": "Si2–N3", "group": "NH₂", "length_ang": 1.821, "bond_order": 0.66, "charge": -1.0, "hydrogen_bonds_accepted": 1, "angle_from_the_leaving_atom": 93}, {"atoms": "Si2–N4", "group": "NH₂", "length_ang": 1.767, "bond_order": 0.73, "charge": -1.0, "hydrogen_bonds_accepted": 1, "angle_from_the_leaving_atom": 116}, {"atoms": "Si2–O8", "group": "OH₂", "length_ang": 2.113, "bond_order": 0.29, "charge": -0.81, "hydrogen_bonds_accepted": 0, "angle_from_the_leaving_atom": 87}], "other_changing_bonds": [{"atoms": "O7–H20", "length_ang": 1.261, "bond_order": 0.39}, {"atoms": "O8–H20", "length_ang": 1.168, "bond_order": 0.47}], "other_imaginary_modes_counted_as_real_per_cm": ["2i"]}, {"from": "an adduct", "to": "an adduct", "point": "saddle 4", "what": "Between the two ends of its descents, H23 moves from O6 to N4.", "unstable_mode_per_cm": "906i", "that_mode_mostly_changes": ["N4–H23", "O6–H23"], "free_energy_at_25_C_kJ_per_mol": {"ωB97M-V": 37.2, "PBE0-D3(BJ)": 31.5, "r²SCAN-D4": 24.0, "LC-ωPBE-D3(BJ)": 40.5, "CCSD(T)": 40.5, "ωB97M-V in C-PCM": 36.8}, "energy_without_thermal_terms_by_ωB97M-V_kJ_per_mol": -37.9, "centre": "Si2", "centre's_charge": 1.47, "centre's_neighbours": [{"atoms": "Si2–Si5", "group": "SiH₃, which leaves", "length_ang": 2.51, "bond_order": 0.71, "charge": 0.1}, {"atoms": "Si2–N1", "group": "NH₂", "length_ang": 1.783, "bond_order": 0.71, "charge": -0.99, "hydrogen_bonds_accepted": 1, "angle_from_the_leaving_atom": 89}, {"atoms": "Si2–N3", "group": "NH₂", "length_ang": 1.735, "bond_order": 0.83, "charge": -1.02, "hydrogen_bonds_accepted": 0, "angle_from_the_leaving_atom": 91}, {"atoms": "Si2–N4", "group": "NH₂", "length_ang": 1.836, "bond_order": 0.6, "charge": -0.89, "hydrogen_bonds_accepted": 1, "angle_from_the_leaving_atom": 90}, {"atoms": "Si2–O9", "group": "OH", "length_ang": 1.794, "bond_order": 0.51, "charge": -0.92, "hydrogen_bonds_accepted": 1, "angle_from_the_leaving_atom": 176}], "other_changing_bonds": [{"atoms": "N4–H23", "length_ang": 1.314, "bond_order": 0.42}, {"atoms": "O6–H23", "length_ang": 1.205, "bond_order": 0.44}], "other_imaginary_modes_counted_as_real_per_cm": ["41i", "7i"]}, {"from": "an adduct", "to": "an adduct", "point": "saddle 5", "what": "Between the two ends of its descents, Si2–O6 forms.", "unstable_mode_per_cm": "121i", "that_mode_mostly_changes": ["Si2–O6"], "free_energy_at_25_C_kJ_per_mol": {"ωB97M-V": 65.7, "PBE0-D3(BJ)": 67.8, "r²SCAN-D4": 57.1, "LC-ωPBE-D3(BJ)": 71.4, "CCSD(T)": 73.9, "ωB97M-V in C-PCM": 75.3}, "energy_without_thermal_terms_by_ωB97M-V_kJ_per_mol": -24.6, "centre": "Si2", "centre's_charge": 1.4, "centre's_neighbours": [{"atoms": "Si2–Si5", "group": "SiH₃, which leaves", "length_ang": 2.381, "bond_order": 0.86, "charge": 0.25}, {"atoms": "Si2–N1", "group": "NH₃", "length_ang": 2.078, "bond_order": 0.39, "charge": -0.76, "hydrogen_bonds_accepted": 0, "angle_from_the_leaving_atom": 87}, {"atoms": "Si2–N3", "group": "NH₂", "length_ang": 1.796, "bond_order": 0.68, "charge": -1.0, "hydrogen_bonds_accepted": 1, "angle_from_the_leaving_atom": 101}, {"atoms": "Si2–N4", "group": "NH₂", "length_ang": 1.792, "bond_order": 0.7, "charge": -0.98, "hydrogen_bonds_accepted": 1, "angle_from_the_leaving_atom": 151}, {"atoms": "Si2–O6", "group": "O(O)", "length_ang": 2.582, "bond_order": 0.15, "charge": -0.64, "hydrogen_bonds_accepted": 1, "angle_from_the_leaving_atom": 73}, {"atoms": "Si2–O8", "group": "OH", "length_ang": 1.757, "bond_order": 0.57, "charge": -0.96, "hydrogen_bonds_accepted": 0, "angle_from_the_leaving_atom": 91}]}, {"from": "an adduct", "to": "an adduct", "point": "saddle 6", "what": "Between the two ends of its descents, H24 moves from O7 to N4.", "unstable_mode_per_cm": "1004i", "that_mode_mostly_changes": ["O7–H24", "N4–H24"], "free_energy_at_25_C_kJ_per_mol": {"ωB97M-V": 29.7, "PBE0-D3(BJ)": 28.4, "r²SCAN-D4": 12.9, "LC-ωPBE-D3(BJ)": 31.7, "CCSD(T)": 35.0, "ωB97M-V in C-PCM": 43.0}, "energy_without_thermal_terms_by_ωB97M-V_kJ_per_mol": -49.0, "centre": "Si2", "centre's_charge": 1.44, "centre's_neighbours": [{"atoms": "Si2–Si5", "group": "SiH₃, which leaves", "length_ang": 2.434, "bond_order": 0.76, "charge": 0.17}, {"atoms": "Si2–N1", "group": "NH₃", "length_ang": 2.096, "bond_order": 0.37, "charge": -0.75, "hydrogen_bonds_accepted": 0, "angle_from_the_leaving_atom": 91}, {"atoms": "Si2–N3", "group": "NH₂", "length_ang": 1.836, "bond_order": 0.62, "charge": -0.99, "hydrogen_bonds_accepted": 1, "angle_from_the_leaving_atom": 92}, {"atoms": "Si2–N4", "group": "NH₂", "length_ang": 1.888, "bond_order": 0.52, "charge": -0.89, "hydrogen_bonds_accepted": 1, "angle_from_the_leaving_atom": 170}, {"atoms": "Si2–O6", "group": "O(O)", "length_ang": 1.845, "bond_order": 0.51, "charge": -0.57, "hydrogen_bonds_accepted": 1, "angle_from_the_leaving_atom": 84}, {"atoms": "Si2–O8", "group": "OH", "length_ang": 1.769, "bond_order": 0.56, "charge": -0.96, "hydrogen_bonds_accepted": 0, "angle_from_the_leaving_atom": 93}], "other_changing_bonds": [{"atoms": "N4–H24", "length_ang": 1.282, "bond_order": 0.44}, {"atoms": "O7–H24", "length_ang": 1.212, "bond_order": 0.42}], "other_imaginary_modes_counted_as_real_per_cm": ["27i"]}, {"from": "an adduct", "to": "an intermediate with the bond broken and a new group on the centre", "point": "saddle 7", "what": "Between the two ends of its descents, Si2–Si5 breaks.", "unstable_mode_per_cm": "135i", "that_mode_mostly_changes": ["Si2–Si5"], "free_energy_at_25_C_kJ_per_mol": {"ωB97M-V": 48.2, "PBE0-D3(BJ)": 51.4, "r²SCAN-D4": 41.7, "LC-ωPBE-D3(BJ)": 63.7, "CCSD(T)": 61.1, "ωB97M-V in C-PCM": 57.1}, "energy_without_thermal_terms_by_ωB97M-V_kJ_per_mol": -44.7, "centre": "Si2", "centre's_charge": 1.69, "centre's_neighbours": [{"atoms": "Si2–Si5", "group": "SiH₃, which leaves", "length_ang": 3.119, "bond_order": 0.26, "charge": -0.24}, {"atoms": "Si2–N1", "group": "NH₃", "length_ang": 1.915, "bond_order": 0.48, "charge": -0.78, "hydrogen_bonds_accepted": 0, "angle_from_the_leaving_atom": 83}, {"atoms": "Si2–N3", "group": "NH₃", "length_ang": 1.971, "bond_order": 0.44, "charge": -0.75, "hydrogen_bonds_accepted": 0, "angle_from_the_leaving_atom": 82}, {"atoms": "Si2–N4", "group": "NH₂", "length_ang": 1.765, "bond_order": 0.7, "charge": -1.01, "hydrogen_bonds_accepted": 1, "angle_from_the_leaving_atom": 179}, {"atoms": "Si2–O6", "group": "O(O)", "length_ang": 1.731, "bond_order": 0.65, "charge": -0.61, "hydrogen_bonds_accepted": 0, "angle_from_the_leaving_atom": 78}, {"atoms": "Si2–O8", "group": "OH", "length_ang": 1.712, "bond_order": 0.64, "charge": -0.95, "hydrogen_bonds_accepted": 0, "angle_from_the_leaving_atom": 83}]}, {"from": "intermediate 1", "to": "intermediate 2", "point": "saddle 8", "what": "Between the two ends of its descents, H20 moves from O7 to N3.", "unstable_mode_per_cm": "678i", "that_mode_mostly_changes": ["N3–H20", "O7–H20"], "free_energy_at_25_C_kJ_per_mol": {"ωB97M-V": 35.1, "PBE0-D3(BJ)": 27.0, "r²SCAN-D4": 13.4, "LC-ωPBE-D3(BJ)": 42.7, "CCSD(T)": 33.8, "ωB97M-V in C-PCM": 34.0}, "energy_without_thermal_terms_by_ωB97M-V_kJ_per_mol": -47.5, "centre": "Si2", "centre's_charge": 1.44, "centre's_neighbours": [{"atoms": "Si2–Si5", "group": "SiH₃, which leaves", "length_ang": 2.471, "bond_order": 0.72, "charge": 0.17}, {"atoms": "Si2–N1", "group": "NH₂", "length_ang": 1.771, "bond_order": 0.73, "charge": -0.99, "hydrogen_bonds_accepted": 1, "angle_from_the_leaving_atom": 92}, {"atoms": "Si2–N3", "group": "NH₂", "length_ang": 1.879, "bond_order": 0.54, "charge": -0.93, "hydrogen_bonds_accepted": 1, "angle_from_the_leaving_atom": 167}, {"atoms": "Si2–N4", "group": "NH₂", "length_ang": 1.765, "bond_order": 0.75, "charge": -1.01, "hydrogen_bonds_accepted": 1, "angle_from_the_leaving_atom": 95}, {"atoms": "Si2–O6", "group": "O(O)", "length_ang": 1.753, "bond_order": 0.61, "charge": -0.59, "hydrogen_bonds_accepted": 0, "angle_from_the_leaving_atom": 79}], "other_changing_bonds": [{"atoms": "N3–H20", "length_ang": 1.367, "bond_order": 0.36}, {"atoms": "O7–H20", "length_ang": 1.144, "bond_order": 0.49}]}], "net_reaction": {"about": "That bond's reaction with the neutral reagent, between separate molecules in the continuum with no explicit water, each at 1 mol/L but for water, which is pure. The path's own products may differ from these, as by taking up water. Against eight measured equilibria, ωB97M-V's net reactions are 28 kJ/mol (109%) too favourable for the four in which HF replaces a borate's OH, and 6 (47%) off on average for the rest.", "smiles": "N[Si](N)(N)[SiH3] + OO >> N[Si](N)(N)O[SiH3] + O", "free_energy_at_25_C_kJ_per_mol": {"ωB97M-V": -547.3, "PBE0-D3(BJ)": -519.9, "r²SCAN-D4": -536.2, "LC-ωPBE-D3(BJ)": -535.6, "CCSD(T)": -556.2, "ωB97M-V in C-PCM": -548.9}, "energy_without_thermal_terms_by_ωB97M-V_kJ_per_mol": -570.3}, "other_saddles_or_held_points": {"about": "These are the structures' own B3LYP-D4 energies, with no thermal terms, above the reactants' complex. None is on the paths above.", "list": [{"between": ["the products' complex", "intermediate 2"], "is_a_saddle": true, "energy_kJ_per_mol": 20.2, "changing_bonds_ang": ["Si–Si 2.50", "Si–O 2.40", "O–O 1.68"]}, {"between": ["the products' complex", "an adduct"], "is_a_saddle": true, "energy_kJ_per_mol": 31.7, "changing_bonds_ang": ["Si–Si 2.52", "Si–O 2.50", "O–O 1.63"]}, {"between": ["an intermediate with the bond broken and a new group on the centre", "an adduct"], "is_a_saddle": true, "energy_kJ_per_mol": 31.7, "changing_bonds_ang": ["Si–Si 3.07"]}, {"between": ["an intermediate with the bond broken and a new group on the centre", "an intermediate with the bond broken and a new group on the centre"], "is_a_saddle": true, "energy_kJ_per_mol": 43.5, "changing_bonds_ang": ["O–H 1.05", "O–H 1.19", "O–H 1.46", "O–H 1.05", "O–H 1.24", "O–H 1.48"]}, {"between": ["intermediate 1", "an intermediate with the bond whole"], "is_a_saddle": true, "energy_kJ_per_mol": 60.3, "changing_bonds_ang": ["Si–O 2.22", "Si–O 2.67"]}]}, "starts_in_the_search": 7814, "series": ["Si–SiH₃, with H or NH₂ on the centre, in which what changes is the number of NH₂ groups on the centre", "Si(NH₂)₃–SiH₃ with each etchant"], "structures_ang": {"the separate cluster": ["N -1.488 -0.746 0.813", "Si -0.305 0.210 0.003", "N 0.025 1.766 0.665", "N -0.851 0.567 -1.597", "Si 1.698 -1.021 0.151", "H -2.474 -0.488 0.800", "H -1.377 -1.754 0.900", "H -0.626 2.532 0.494", "H 0.435 1.847 1.593", "H -1.258 -0.184 -2.152", "H -0.305 1.189 -2.191", "H 2.717 -0.473 -0.790", "H 1.503 -2.456 -0.203", "H 2.305 -0.989 1.514"], "the reactants' complex": ["N -1.361 1.667 1.272", "Si -1.210 0.104 0.515", "N -1.113 0.473 -1.181", "N 0.261 -0.703 0.896", "Si -2.966 -1.352 1.091", "O 2.318 1.017 -0.588", "O 1.539 1.343 -1.790", "O 0.996 -2.661 -1.090", "O 1.313 2.827 1.072", "O 3.370 -1.213 -1.311", "H -2.047 2.309 0.869", "H -1.491 1.662 2.285", "H -1.737 1.204 -1.527", "H -1.170 -0.323 -1.817", "H 0.365 -1.149 1.808", "H 1.113 -0.185 0.638", "H -4.281 -0.715 0.800", "H -2.910 -2.632 0.330", "H -2.950 -1.696 2.542", "H 0.620 1.047 -1.557", "H 1.864 -2.233 -1.275", "H 0.621 -2.073 -0.392", "H 1.741 2.151 0.464", "H 0.388 2.502 1.159", "H 3.748 -1.064 -2.190", "H 2.978 -0.306 -1.024"], "saddle 1": ["N 0.033 -1.229 1.066", "Si -1.117 -0.163 0.280", "N -1.239 -0.322 -1.458", "N -2.702 -0.780 0.743", "Si -1.329 2.004 1.168", "O 0.939 0.747 -0.466", "O 0.572 1.754 -1.455", "O 0.991 -3.135 -0.808", "O 2.715 1.806 1.148", "O 2.270 -0.923 -1.963", "H 0.966 -0.859 1.247", "H -0.318 -1.673 1.915", "H -2.134 -0.651 -1.815", "H -0.478 -0.788 -1.948", "H -3.010 -0.637 1.704", "H -2.955 -1.726 0.453", "H -1.890 2.980 0.187", "H -2.296 2.007 2.311", "H -0.078 2.609 1.702", "H -0.247 1.334 -1.812", "H 1.522 -2.476 -1.309", "H 0.571 -2.564 -0.114", "H 2.005 1.434 0.535", "H 2.223 2.342 1.788", "H 1.778 -0.271 -1.358", "H 3.207 -0.820 -1.740"], "intermediate 1": ["N 0.780 0.840 0.926", "Si 0.683 0.127 -0.701", "N 1.627 -1.360 -0.159", "N 1.783 0.663 -1.941", "Si -1.161 -1.267 -1.336", "O -0.563 1.464 -1.175", "O -0.128 2.860 -0.971", "O -1.261 -0.106 2.452", "O -2.717 1.475 0.545", "O 0.326 -2.524 1.986", "H 1.612 0.593 1.462", "H 0.670 1.853 0.953", "H 2.567 -1.149 0.191", "H 1.753 -2.054 -0.898", "H 2.565 0.085 -2.232", "H 1.516 1.328 -2.662", "H -2.102 -0.732 -2.366", "H -0.645 -2.546 -1.920", "H -2.032 -1.693 -0.199", "H 0.190 3.108 -1.855", "H -0.483 0.268 1.914", "H -1.170 0.282 3.335", "H -1.964 1.482 -0.097", "H -2.371 0.941 1.288", "H -0.284 -1.814 2.264", "H 0.808 -2.123 1.194"], "saddle 2": ["N 0.436 2.337 0.326", "Si 0.028 0.624 0.390", "N -1.598 0.800 -0.400", "N -0.583 -0.197 1.832", "Si 2.401 -0.072 0.949", "O 0.701 -0.291 -0.920", "O -0.211 -0.399 -2.223", "O 0.776 2.381 -2.544", "O -1.026 -2.870 1.136", "O -0.910 -3.033 -1.660", "H -0.314 3.006 0.513", "H 1.284 2.658 0.791", "H -2.374 0.286 0.014", "H -1.921 1.745 -0.602", "H 0.714 2.470 -1.559", "H -1.496 0.105 2.178", "H 2.802 0.373 2.334", "H 3.476 0.513 0.081", "H 2.696 -1.542 0.972", "H -1.014 0.047 -1.782", "H 0.048 -0.298 2.626", "H 0.504 1.455 -2.692", "H -1.916 -3.079 1.456", "H -0.882 -1.911 1.389", "H -0.661 -2.118 -1.926", "H -0.961 -2.989 -0.679"], "the products' complex": ["N -0.064 -0.994 3.271", "Si 0.161 -1.047 1.570", "N 1.765 -1.106 0.898", "N -0.552 -2.503 1.029", "Si -2.276 0.404 -2.141", "O 1.255 -0.957 -1.933", "O -0.838 0.697 -1.476", "O 1.170 2.666 1.003", "O -0.480 0.384 1.060", "O 0.626 2.854 -1.749", "H 0.313 -1.744 3.847", "H 0.019 -0.102 3.755", "H 2.329 -1.925 1.126", "H 2.339 -0.271 1.024", "H -0.392 -2.839 0.082", "H -1.464 -2.792 1.373", "H -2.818 1.583 -2.888", "H -2.240 -0.725 -3.122", "H -3.312 0.039 -1.125", "H -0.636 0.496 0.057", "H 0.612 1.872 1.154", "H 1.070 2.818 0.037", "H 1.375 2.603 -2.309", "H 0.467 -0.357 -1.853", "H 0.049 2.028 -1.701", "H 1.520 -1.080 -0.989"], "intermediate 2": ["N -0.652 0.841 1.712", "Si 0.080 -0.389 0.684", "N -1.655 -0.473 -0.310", "N -0.046 -2.116 0.999", "Si 2.324 -0.080 1.571", "O 0.855 0.018 -0.797", "O 0.203 -0.203 -2.117", "O -0.727 3.216 0.070", "O -0.647 2.196 -2.535", "O 0.446 -2.871 -1.791", "H -1.651 0.797 1.922", "H -0.149 1.102 2.559", "H -2.256 -1.277 -0.117", "H -2.231 0.367 -0.215", "H -0.670 2.413 0.644", "H -0.963 -2.529 1.175", "H 2.430 -0.186 3.067", "H 2.952 1.247 1.267", "H 3.316 -1.087 1.070", "H -1.329 -0.512 -1.299", "H 0.625 -2.524 1.647", "H -0.688 2.865 -0.850", "H 0.023 2.659 -3.058", "H -0.289 1.244 -2.416", "H 0.371 -1.915 -2.067", "H 0.327 -2.803 -0.815"], "saddle 3": ["N -1.003 1.898 0.640", "Si -0.279 0.553 -0.175", "N -0.561 1.212 -1.849", "N 1.478 0.370 -0.240", "Si -1.531 -1.406 -0.607", "O 1.764 -2.327 0.279", "O 1.590 -2.080 1.710", "O 0.045 -0.210 1.769", "O -3.203 1.778 -2.349", "O 3.877 -0.921 2.402", "H -1.646 2.503 0.136", "H -1.191 1.891 1.637", "H -2.238 1.543 -2.157", "H -0.109 2.115 -2.018", "H 1.743 -1.395 -0.091", "H 2.000 0.588 0.609", "H -2.976 -1.068 -0.802", "H -1.113 -2.071 -1.880", "H -1.508 -2.465 0.443", "H 0.751 -1.141 1.769", "H -0.242 0.592 -2.596", "H -0.774 -0.460 2.220", "H -3.714 1.123 -1.852", "H 1.928 0.830 -1.031", "H 3.900 -0.097 1.895", "H 3.009 -1.354 2.141"], "saddle 4": ["N -1.000 -1.387 0.522", "Si 0.482 -1.105 -0.428", "N 1.612 -2.314 -0.951", "N 0.698 0.681 -0.795", "Si 1.748 -0.810 1.719", "O -1.332 1.896 0.065", "O -1.707 1.164 1.270", "O -2.561 0.552 -2.042", "O -0.430 -1.194 -1.971", "O -0.262 4.143 1.122", "H -0.895 -1.870 1.414", "H -1.797 -1.790 0.026", "H 2.412 -2.621 -0.406", "H 1.591 -2.732 -1.878", "H 0.703 0.878 -1.799", "H 1.543 1.101 -0.405", "H 1.597 -1.931 2.715", "H 1.391 0.404 2.533", "H 3.244 -0.686 1.586", "H -1.509 0.204 1.018", "H -2.274 1.127 -1.296", "H -1.833 -0.117 -2.079", "H -0.333 1.345 -0.323", "H -0.767 -2.081 -2.158", "H 0.341 3.823 1.808", "H -0.661 3.318 0.734"], "saddle 5": ["N -0.786 -0.984 -0.621", "Si 0.373 0.070 0.745", "N -0.876 -0.202 2.007", "N 1.427 -1.379 0.731", "Si -0.445 2.067 -0.262", "O 1.964 0.625 -1.212", "O 2.907 -0.505 -1.285", "O 1.497 1.002 1.723", "O -3.381 0.182 0.976", "O 0.493 -0.053 -3.185", "H -0.426 -0.856 -1.578", "H -1.748 -0.634 -0.608", "H -0.752 0.412 2.814", "H -0.884 -1.157 2.373", "H 2.024 -1.431 1.556", "H 0.987 -2.289 0.600", "H -1.334 1.916 -1.459", "H -1.275 2.841 0.719", "H 0.617 3.028 -0.682", "H -0.845 -1.992 -0.449", "H -2.474 0.038 1.402", "H 2.186 1.383 1.158", "H -3.886 -0.615 1.193", "H 2.501 -1.055 -0.542", "H 1.109 0.258 -2.412", "H 1.027 -0.672 -3.702"], "saddle 6": ["N -0.673 -0.998 -0.805", "Si 0.434 0.003 0.667", "N -1.050 -0.122 1.741", "N 1.108 -1.723 1.028", "Si -0.289 2.161 -0.195", "O 1.742 0.149 -0.626", "O 2.577 -1.069 -0.786", "O 1.448 0.731 1.921", "O -3.500 0.102 0.594", "O 1.144 0.588 -3.187", "H -0.061 -1.470 -1.475", "H -1.254 -0.353 -1.345", "H -1.047 0.626 2.438", "H -1.082 -0.993 2.277", "H 1.506 -1.797 1.964", "H 0.479 -2.517 0.896", "H -1.268 2.141 -1.339", "H -1.003 2.974 0.849", "H 0.787 3.091 -0.676", "H -1.306 -1.703 -0.419", "H -3.356 0.449 -0.298", "H 2.280 1.046 1.543", "H -2.567 0.025 1.000", "H 2.004 -1.642 0.115", "H 1.594 -0.125 -3.661", "H 1.355 0.425 -2.224"], "saddle 7": ["N 1.474 0.519 0.555", "Si -0.110 -0.553 0.451", "N -1.953 -1.230 0.618", "N 0.430 -1.674 -0.801", "Si -1.125 1.422 2.641", "O -0.901 0.660 -0.497", "O -0.130 1.797 -1.009", "O 0.353 -1.494 1.804", "O 2.513 -0.738 -2.440", "O 0.807 1.282 -3.327", "H 1.242 1.321 -0.080", "H 2.310 0.037 0.214", "H -2.468 -0.733 1.351", "H -1.948 -2.223 0.871", "H -0.211 -1.763 -1.590", "H 0.644 -2.615 -0.469", "H -0.862 2.851 2.185", "H -2.641 1.427 2.457", "H -1.116 1.690 4.146", "H 1.660 0.871 1.495", "H -2.491 -1.130 -0.248", "H 0.210 -0.981 2.615", "H 1.850 -1.128 -1.807", "H 1.992 -0.007 -2.847", "H 0.094 0.941 -3.887", "H 0.378 1.454 -2.401"], "saddle 8": ["N -0.551 0.196 1.833", "Si 0.208 -0.540 0.411", "N -1.448 -1.083 -0.290", "N 0.862 -2.178 0.357", "Si 2.380 0.530 0.905", "O 0.475 0.389 -1.051", "O -0.503 0.147 -2.158", "O -1.435 2.735 1.048", "O 0.972 -2.294 -2.541", "O -1.920 2.475 -1.709", "H -1.405 -0.231 2.196", "H 0.054 0.434 2.618", "H -1.609 -2.086 -0.377", "H -2.278 -0.675 0.141", "H -1.102 1.834 1.330", "H 0.240 -2.957 0.576", "H 2.396 2.031 0.863", "H 3.513 0.130 0.006", "H 2.910 0.226 2.282", "H -1.181 -0.490 -1.492", "H 1.770 -2.351 0.785", "H -0.679 3.327 1.177", "H 0.472 -1.460 -2.667", "H 1.031 -2.356 -1.555", "H -1.422 1.655 -1.942", "H -1.752 2.589 -0.746"]}, "run_times": ["search by a learned potential (OrbMol-v2) plus a model of solvation (26 atoms): 775 s on 32 vCPUs (AMD EPYC).", "convergence of saddles, with the descents to their ends, by B3LYP-D4 in C-PCM water, in PySCF, 13 runs (26 atoms): 343 to 715 s each on 8 vCPUs (AMD EPYC, Intel Xeon).", "relaxation of the lowest candidates by B3LYP-D4 in C-PCM water, in PySCF, 4 runs (26 atoms): 356 to 454 s each on 8 vCPUs (AMD EPYC).", "vibrations by B3LYP-D4 in C-PCM water, in PySCF, 13 runs (15 to 26 atoms): 116 to 1,008 s each on 16 vCPUs (AMD EPYC, Intel Xeon).", "def2-TZVPD single points in PySCF, in four functionals in SMD water, and in ωB97M-V also in C-PCM and a vacuum, 21 runs (3 to 26 atoms): 18 to 1,188 s each on 4 vCPUs (AMD EPYC, Intel Xeon).", "search by a learned potential (OrbMol-v2) plus a model of solvation, 4 runs (12 to 15 atoms): 30 to 329 s each on 16 vCPUs (AMD EPYC).", "relaxation of the lowest candidates by B3LYP-D4 in C-PCM water, in PySCF, 6 runs (3 to 15 atoms): 17 to 290 s each on 4 vCPUs (AMD EPYC, Intel Xeon).", "vibrations by B3LYP-D4 in C-PCM water, in PySCF, 5 runs (3 to 14 atoms): 7 to 216 s each on 4 vCPUs (AMD EPYC).", "search by a learned potential (OrbMol-v2) plus a model of solvation, with no result as it stopped with an error: 42 s on 16 vCPUs (Intel Xeon).", "search by a learned potential (OrbMol-v2) plus a model of solvation, 2 runs (3 to 4 atoms): 10 to 60 s each on 4 vCPUs (AMD EPYC)."]}